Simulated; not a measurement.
{"formula": "ZrNi3Zn2", "space_group": "P-3m1", "property": "relaxed structure and formation energy", "method": {"name": "r²SCAN", "program": "dft", "known_error": "On magnetic metals in our tests, it missed measured formation enthalpies by 0.08 eV per atom and volumes by 2% on average. Its competing phases and elements may have used any of our builds. Put on one zero, their energies agreed within 0.13 meV per atom in nine of ten, but about one magnetic run in fifty ended in another state."}, "notes": ["The hull is built from a list of measured and predicted phases of these elements, in the same method. Most of those were relaxed by a learned potential and then loosely by DFT, which in a few left the potential's cell as it was.", "In our tests the cohesive energies of 22 transition metals missed by 0.4 eV per atom on average, and a compound carries its elements' errors in proportion.", "The states at the Fermi level are averaged over about 0.1 eV.", "A label such as Ni1 counts that element's sites, in the structure's order.", "The formation energy is relative to ω-Zr (lower in r²SCAN than its usual form), ferromagnetic fcc Ni and hcp Zn.", "Our list of phases has no other structure of this formula, so none was compared."], "caution": "Some of these results are doubtful; see the notes after them.", "structure": {"cell": {"a": 4.187, "c": 10.384}, "sites": [["Zr", "2d", "1/3", "2/3", 0.1731], ["Ni", "2c", 0, 0, 0.2702], ["Ni", "2d", "1/3", "2/3", 0.4236], ["Ni", "2d", "1/3", "2/3", 0.9207], ["Zn", "1a", 0, 0, 0], ["Zn", "1b", 0, 0, 0.5], ["Zn", "2d", "1/3", "2/3", 0.6619]], "relaxed_in": "r²SCAN", "before_relaxation": {"source": "a guess, made by putting other elements into a known structure and scaling its cell", "space_group": "P-3m1", "cell": {"a": 4.259, "c": 10.405}, "sites": [["Zr", "2d", "1/3", "2/3", 0.1692], ["Ni", "2c", 0, 0, 0.2536], ["Ni", "2d", "1/3", "2/3", 0.4151], ["Ni", "2d", "1/3", "2/3", 0.9163], ["Zn", "1a", 0, 0, 0], ["Zn", "1b", 0, 0, 0.5], ["Zn", "2d", "1/3", "2/3", 0.6658]]}}, "values": {"formation_energy_eV_per_atom": -0.317, "energy_above_hull_meV_per_atom": 61, "cohesive_energy_eV_per_atom": 4.08, "band_gap_eV": 0.0, "states_at_fermi_level_per_eV_per_atom": 0.53, "unenhanced_sommerfeld_coefficient_mJ_per_K2_per_mol_of_atoms": 1.26, "density_g_per_cm3": 8.39, "volume_Å3_per_atom": 13.14, "magnetic_order": "ferrimagnetic", "kind_of_order_is_decided_in_this_method": false, "net_moment_μB_per_formula_unit": 0.09, "dimensions_of_bonding": 3, "is_polar": false, "nearest_neighbours_Å": {"Ni–Zn": 2.39, "Zr–Ni": 2.6}, "neighbours": {"Zr": "8 Ni (1 at 2.60, 3 at 2.61 and 4 at 2.62 Å) and 6 Zn (3 at 2.96 and 3 at 3.01 Å)", "Ni1": "5 Zn (1 at 2.39, 3 at 2.52 and 1 at 2.81 Å), 3 Zr at 2.62 Å and 3 Ni at 2.90 Å", "Ni2": "7 Zn (1 at 2.47, 3 at 2.54 and 3 at 2.58 Å), 1 Zr at 2.60 Å and 6 Ni (3 at 2.89 and 3 at 2.90 Å)", "Ni3": "4 Zn (3 at 2.55 and 1 at 2.69 Å), 4 Zr (3 at 2.61 and 1 at 2.62 Å) and 3 Ni at 2.93 Å", "Zn1": "8 Ni (6 at 2.55 and 2 at 2.81 Å) and 6 Zr at 3.01 Å", "Zn2": "8 Ni (2 at 2.39 and 6 at 2.54 Å) and 6 Zn at 2.94 Å", "Zn3": "8 Ni at 2.47 to 2.69 Å, 3 Zn at 2.94 Å and 3 Zr at 2.96 Å"}, "lowest_mixture_of_other_formulas": [{"formula": "ZrNi2Zn3", "space_group": "P6/mmm", "share_of_atoms": 0.5, "formation_energy_eV_per_atom": -0.357, "structure_is_from": "Alexandria"}, {"formula": "ZrNi4Zn", "space_group": "F-43m", "share_of_atoms": 0.5, "formation_energy_eV_per_atom": -0.399, "structure_is_from": "the Materials Project"}], "energy_above_that_mixture_meV_per_atom": 61}, "notes_on_the_results": {"notes": ["DFT reaches this structure both by itself and after a learned potential has taken the relaxation's first steps. No distortion of lower symmetry was looked for, except any that an order of spins or orbitals brings, so the crystal may be unstable against one.", "Another order lies about as low in the rougher runs, and the net moment is small, so the kind of order isn't decided.", "DFT often gives a metal weak moments that the real one lacks, so this one's may not be real."]}, "run_times": {"relaxation_and_ground_state": ["The learned potential PET-OMat, first guess at the structure, which DFT may not use (12 atoms): 7 s on 4 vCPUs (AMD EPYC).", "r²SCAN single point, 11 runs (12 atoms): from 13 s (243 k-points, light settings) to 58 s (243 k-points, spin-polarised, light settings) on 4 vCPUs (Intel Xeon), summing to 5.8 min.", "r²SCAN single point, 13 runs (spin-polarised): from 8 s (12 atoms, 576 k-points) to 62 s (24 atoms, 144 k-points, light settings) on 16 vCPUs, summing to 6.0 min.", "r²SCAN relaxation, 2 runs (12 atoms, spin-polarised, 5 steps): 15 s (144 k-points) and 20 s (243 k-points) on 16 vCPUs (Intel Xeon).", "r²SCAN single point with band energies (12 atoms, 576 k-points, bands at 192 k-points, spin-polarised): 16 s on 16 vCPUs (AMD EPYC).", "Together these used 2.2 vCPU-hours."]}}